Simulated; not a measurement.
{"material": "amorphous AlScO₃ on In₂AsP", "family": "amorphous insulators on silicon, germanium and other cubic channels", "design": {"channel": "In2AsP", "host": "Al", "guest": "Sc", "share": 0.5, "nitrogen": 0}, "what": "one periodic stack of amorphous AlScO₃ and In₂AsP(001), with two interfaces", "formula": "Al33In48Sc33As20O111P20", "method": "A stack is periodic, with two abrupt interfaces on In₂AsP(001), and has no native oxide, interlayer, hydrogen or fixed charge. Both of the channel's faces end in In. The insulator has just enough extra anions to take the electrons of the faces' cut bonds. The channel is an unstrained, ordered cell of eight atoms, and not a random alloy. The insulator was melted and quenched between the faces by the learned potential PET-MAD, with every mass set to 25 u, under restraints that keep the channel whole, its back bonds free of anions, the anions apart and the film unpolarised. Then r²SCAN relaxed it for up to about eight steps at one k-point, with the channel's inner planes held, and lined up the two sides by the potentials at their atoms. The insulator's edges are medians over 6 cells of the glass alone, which PET-MAD quenched and r²SCAN relaxed. They are from PBE0 with 1/ε∞ of exact exchange, in one snapshot of PET-MAD's zero-point and 300 K vibrations. The channel's edges are HSE06's at r²SCAN's lattice, with the valence edge raised as spin–orbit coupling raises r²SCAN's. The code is our DFT code, but for the channel's lattice and spin–orbit shift and the glass's ε∞, which are VASP's.", "check_against_measurements": {"summary": "This method failed its check, against internal photoemission from one group on 12 channels and photoemission from seven groups on silicon. Between channels, a change in the insulator's conduction edge over the channel's valence edge was 0.68 eV off (root mean square), where 0.5 was allowed and predicting no change gives 0.70. A change of insulator was 0.69 eV off for electrons, against 0.64, and 0.87 for holes, against 0.92. Without silica, both were about twice as far off as predicting no change. Against internal photoemission, the conduction edges of insulators other than silica lay 0.5 eV too low on silicon, on average, and 0.5 eV too high on germanium. Barriers for holes were 0.7 eV too high on average, and Al₂O₃'s and HfO₂'s on silicon 0.9 to 2.3 eV too high. Nine of the alloy channels weren't compared, SiGe among them. The channel's gap, which the barrier for electrons subtracts, is unchecked, as are the density, the permittivity and the bonds.", "properties": {}}, "caveats": ["The potential feels no long-range field, and it sets where the ions near the interface end up, and so the interface's dipole. Melting eight pairs again in r²SCAN moved their mean barriers by up to 0.7 eV, and the standard errors leave that out.", "A stack has a gap if r²SCAN gives it over 0.3 eV at its one k-point. The others are averaged in, and the mean is unsound if they are the majority.", "By our own rule, a cell is partly crystallised if its cations' strongest Bragg peak is over half a perfect crystal's. Glassy ones have 0.15 to 0.4 of it, and some lie between.", "The hybrid's gaps of these glasses can miss those of real films by about 2 eV either way. Silica's is 9.9 eV against a measured 8.9 (Afanas'ev and Stesmans, 2000)."], "this_stack": {"electron_barrier_ev": 3.325, "hole_barrier_ev": 2.461, "r2scan_gap_at_one_k_point_ev": 1.523}, "mean_of_all_stacks": {"electron_barrier_ev": 3.241, "hole_barrier_ev": 2.546, "percent_with_a_gap": 100.0}, "partly_crystallised": false, "strongest_bragg_peak_of_the_cations": 0.172, "mean_atom_of_the_channel_faces": {"bonds_to_insulator_anions": 2.25, "bonds_to_insulator_cations": 0.5, "bonds_along_the_face": 0.0, "share_with_under_four_bonds": 0.0}, "largest_force_left_ev_angstrom": 0.083, "quench_ps": 13.8, "structure_from_learned_potential": {"lattice_angstrom": [[12.012, 0.0, 0.0], [0.0, 12.012, 0.0], [0.0, 0.0, 33.039]], "sites_fractional": [["In", 0.9919, 0.9853, 0.4516], ["In", 0.294, 0.2774, 0.4568], ["In", 0.0258, 0.4957, 0.4515], ["In", 0.2304, 0.7379, 0.4618], ["In", 0.5153, 0.9814, 0.4439], ["In", 0.7828, 0.2961, 0.4668], ["In", 0.5043, 0.5032, 0.4552], ["In", 0.7531, 0.777, 0.4469], ["P", 0.1447, 0.3689, 0.4091], ["As", 0.3859, 0.1279, 0.4094], ["P", 0.1291, 0.8716, 0.4109], ["As", 0.3727, 0.632, 0.4129], ["P", 0.6407, 0.3842, 0.4124], ["As", 0.8757, 0.1402, 0.4137], ["P", 0.6365, 0.8747, 0.397], ["As", 0.8822, 0.626, 0.4118], ["In", 0.0092, 0.2514, 0.3648], ["In", 0.2487, 0.0037, 0.3648], ["In", 0.0064, 0.7508, 0.3638], ["In", 0.2518, 0.5046, 0.3638], ["In", 0.5152, 0.2578, 0.365], ["In", 0.7607, 0.0166, 0.3617], ["In", 0.4993, 0.7452, 0.3622], ["In", 0.7507, 0.5061, 0.364], ["P", 0.125, 0.125, 0.3181], ["As", 0.375, 0.375, 0.3181], ["P", 0.125, 0.625, 0.3181], ["As", 0.375, 0.875, 0.3181], ["P", 0.625, 0.125, 0.3181], ["As", 0.875, 0.375, 0.3181], ["P", 0.625, 0.625, 0.3181], ["As", 0.875, 0.875, 0.3181], ["In", 0.004, 0.0, 0.2727], ["In", 0.246, 0.25, 0.2727], ["In", 0.004, 0.5, 0.2727], ["In", 0.246, 0.75, 0.2727], ["In", 0.504, 0.0, 0.2727], ["In", 0.746, 0.25, 0.2727], ["In", 0.504, 0.5, 0.2727], ["In", 0.746, 0.75, 0.2727], ["P", 0.125, 0.375, 0.2272], ["As", 0.375, 0.125, 0.2272], ["P", 0.125, 0.875, 0.2272], ["As", 0.375, 0.625, 0.2272], ["P", 0.625, 0.375, 0.2272], ["As", 0.875, 0.125, 0.2272], ["P", 0.625, 0.875, 0.2272], ["As", 0.875, 0.625, 0.2272], ["In", 0.004, 0.25, 0.1818], ["In", 0.246, 0.0, 0.1818], ["In", 0.004, 0.75, 0.1818], ["In", 0.246, 0.5, 0.1818], ["In", 0.504, 0.25, 0.1818], ["In", 0.746, 0.0, 0.1818], ["In", 0.504, 0.75, 0.1818], ["In", 0.746, 0.5, 0.1818], ["P", 0.125, 0.125, 0.1363], ["As", 0.375, 0.375, 0.1363], ["P", 0.125, 0.625, 0.1363], ["As", 0.375, 0.875, 0.1363], ["P", 0.625, 0.125, 0.1363], ["As", 0.875, 0.375, 0.1363], ["P", 0.625, 0.625, 0.1363], ["As", 0.875, 0.875, 0.1363], ["In", 0.0062, 0.0003, 0.0891], ["In", 0.2458, 0.2484, 0.0916], ["In", 0.0085, 0.4977, 0.0911], ["In", 0.25, 0.745, 0.0891], ["In", 0.5103, 0.9979, 0.0903], ["In", 0.7385, 0.2533, 0.0897], ["In", 0.5063, 0.4987, 0.0896], ["In", 0.7419, 0.7582, 0.091], ["P", 0.1234, 0.3668, 0.0458], ["As", 0.3906, 0.1392, 0.0485], ["P", 0.1351, 0.8795, 0.0432], ["As", 0.3797, 0.6178, 0.042], ["P", 0.6223, 0.3763, 0.0391], ["As", 0.869, 0.1284, 0.0432], ["P", 0.6308, 0.8816, 0.0421], ["As", 0.8817, 0.6357, 0.0516], ["In", 0.9654, 0.2847, 0.0026], ["In", 0.2842, 0.9929, 0.0068], ["In", 0.0141, 0.743, 0.0032], ["In", 0.2541, 0.4773, 0.9994], ["In", 0.4792, 0.2719, 0.9918], ["In", 0.763, 0.9977, 0.9933], ["In", 0.5044, 0.7528, 0.999], ["In", 0.7526, 0.5201, 0.0056], ["Al", 0.3973, 0.8711, 0.5211], ["O", 0.3342, 0.3434, 0.9671], ["O", 0.8143, 0.2728, 0.8072], ["O", 0.4269, 0.4428, 0.6383], ["Al", 0.975, 0.9458, 0.8533], ["O", 0.3228, 0.3295, 0.7608], ["O", 0.2328, 0.2056, 0.5091], ["O", 0.8568, 0.7964, 0.6273], ["O", 0.5642, 0.6301, 0.7761], ["O", 0.4141, 0.8983, 0.9828], ["O", 0.0135, 0.5232, 0.6912], ["O", 0.1893, 0.5194, 0.7444], ["Sc", 0.4286, 0.2075, 0.7454], ["O", 0.9497, 0.9007, 0.6978], ["O", 0.436, 0.8533, 0.4714], ["O", 0.6726, 0.6362, 0.5957], ["O", 0.0327, 0.4725, 0.5613], ["Sc", 0.7779, 0.0326, 0.5182], ["Al", 0.9529, 0.3628, 0.5413], ["O", 0.7165, 0.4763, 0.8304], ["O", 0.3866, 0.2521, 0.6804], ["Al", 0.9129, 0.9226, 0.6043], ["Al", 0.1221, 0.6116, 0.7086], ["Al", 0.2035, 0.0028, 0.6138], ["O", 0.0123, 0.347, 0.6378], ["O", 0.5105, 0.195, 0.9336], ["O", 0.8452, 0.9191, 0.5572], ["Sc", 0.7493, 0.4107, 0.6141], ["Al", 0.8073, 0.8283, 0.8034], ["O", 0.2159, 0.0655, 0.5634], ["Al", 0.6799, 0.1847, 0.7254], ["O", 0.4893, 0.9826, 0.7896], ["Sc", 0.2359, 0.1628, 0.6828], ["Al", 0.5783, 0.8395, 0.676], ["Al", 0.4209, 0.8205, 0.6049], ["O", 0.1929, 0.4219, 0.8143], ["Al", 0.2619, 0.9449, 0.8607], ["O", 0.8768, 0.8724, 0.9818], ["O", 0.4735, 0.7862, 0.5556], ["Sc", 0.642, 0.3139, 0.8249], ["O", 0.5189, 0.4239, 0.8358], ["O", 0.9429, 0.2746, 0.9382], ["Sc", 0.3472, 0.9247, 0.7541], ["O", 0.6561, 0.1449, 0.8541], ["Al", 0.2187, 0.5549, 0.7951], ["Sc", 0.4188, 0.9703, 0.9275], ["Al", 0.7305, 0.2602, 0.5539], ["Sc", 0.9829, 0.193, 0.6223], ["O", 0.0763, 0.4666, 0.9167], ["O", 0.0182, 0.7972, 0.5175], ["O", 0.6627, 0.4716, 0.6702], ["O", 0.7096, 0.9086, 0.6835], ["O", 0.3699, 0.7477, 0.7598], ["Al", 0.7021, 0.4142, 0.7181], ["O", 0.9388, 0.0866, 0.8458], ["O", 0.6085, 0.3452, 0.5866], ["O", 0.8986, 0.4398, 0.9849], ["O", 0.4621, 0.1894, 0.512], ["Sc", 0.6129, 0.9675, 0.7501], ["O", 0.4823, 0.2228, 0.8068], ["Al", 0.3819, 0.7247, 0.9015], ["O", 0.5144, 0.8998, 0.6337], ["Sc", 0.3753, 0.3665, 0.8191], ["O", 0.9763, 0.1702, 0.6893], ["O", 0.8991, 0.918, 0.8967], ["Al", 0.8312, 0.8255, 0.6794], ["Sc", 0.7115, 0.9479, 0.8909], ["O", 0.3454, 0.0659, 0.8702], ["O", 0.9344, 0.3825, 0.487], ["O", 0.3018, 0.0754, 0.9516], ["O", 0.1775, 0.3207, 0.7028], ["O", 0.6785, 0.3276, 0.8915], ["O", 0.2052, 0.5439, 0.661], ["O", 0.7254, 0.7477, 0.5081], ["O", 0.8165, 0.3898, 0.5586], ["O", 0.0396, 0.314, 0.7636], ["O", 0.3195, 0.3316, 0.8735], ["O", 0.1192, 0.65, 0.5937], ["O", 0.1412, 0.6096, 0.9872], ["Sc", 0.7971, 0.1091, 0.816], ["Sc", 0.1267, 0.6225, 0.9288], ["O", 0.9922, 0.7253, 0.9388], ["O", 0.7937, 0.2413, 0.6073], ["Al", 0.0754, 0.8319, 0.7139], ["O", 0.8855, 0.679, 0.5556], ["O", 0.2557, 0.8274, 0.516], ["O", 0.628, 0.5823, 0.891], ["O", 0.275, 0.862, 0.6042], ["O", 0.1998, 0.6831, 0.8184], ["Sc", 0.001, 0.1889, 0.8909], ["O", 0.2955, 0.8791, 0.8138], ["O", 0.7452, 0.1621, 0.68], ["Sc", 0.518, 0.5754, 0.6565], ["O", 0.3972, 0.3914, 0.4832], ["O", 0.0219, 0.235, 0.5589], ["Al", 0.6439, 0.1909, 0.9088], ["Al", 0.7208, 0.468, 0.8848], ["O", 0.7228, 0.848, 0.7604], ["Al", 0.7166, 0.1284, 0.6274], ["O", 0.9401, 0.4882, 0.8017], ["Sc", 0.1229, 0.9024, 0.5412], ["O", 0.119, 0.9309, 0.8536], ["Sc", 0.8554, 0.5464, 0.6895], ["O", 0.5548, 0.1127, 0.7212], ["O", 0.7829, 0.6857, 0.8042], ["Al", 0.116, 0.1482, 0.5337], ["Sc", 0.2342, 0.6985, 0.6316], ["O", 0.8274, 0.1871, 0.5166], ["O", 0.3677, 0.5549, 0.7964], ["O", 0.1275, 0.1187, 0.6365], ["O", 0.0108, 0.3102, 0.8522], ["Sc", 0.6027, 0.6721, 0.5422], ["O", 0.2803, 0.629, 0.9128], ["O", 0.5482, 0.9708, 0.8879], ["O", 0.8244, 0.7007, 0.7038], ["Al", 0.3415, 0.1465, 0.5434], ["Sc", 0.8681, 0.0582, 0.6966], ["O", 0.7227, 0.0792, 0.934], ["O", 0.8517, 0.9026, 0.4781], ["O", 0.1234, 0.6078, 0.485], ["Sc", 0.4778, 0.2865, 0.6243], ["Sc", 0.4674, 0.046, 0.6685], ["O", 0.49, 0.9085, 0.7121], ["O", 0.154, 0.2222, 0.9041], ["O", 0.87, 0.5486, 0.6275], ["O", 0.5684, 0.1392, 0.6346], ["O", 0.854, 0.0396, 0.6303], ["Al", 0.8794, 0.8156, 0.933], ["Sc", 0.047, 0.6317, 0.5411], ["Al", 0.5494, 0.0845, 0.5306], ["O", 0.5007, 0.7418, 0.9331], ["O", 0.6511, 0.3069, 0.5095], ["Al", 0.8158, 0.6672, 0.6016], ["O", 0.0596, 0.9337, 0.5982], ["O", 0.0647, 0.7143, 0.7474], ["O", 0.1425, 0.7448, 0.6788], ["O", 0.7534, 0.528, 0.7471], ["O", 0.6676, 0.1105, 0.5629], ["O", 0.7354, 0.7921, 0.9181], ["O", 0.4068, 0.6909, 0.6303], ["Sc", 0.3171, 0.2164, 0.9183], ["Sc", 0.156, 0.3733, 0.8735], ["Al", 0.4348, 0.617, 0.7525], ["O", 0.8369, 0.3763, 0.7014], ["Sc", 0.4943, 0.0714, 0.8397], ["O", 0.5482, 0.538, 0.515], ["Sc", 0.0525, 0.5036, 0.624], ["O", 0.6503, 0.6357, 0.9778], ["Sc", 0.3185, 0.4276, 0.6843], ["Al", 0.8673, 0.8021, 0.5242], ["O", 0.7517, 0.9414, 0.8322], ["Sc", 0.503, 0.3496, 0.531], ["Al", 0.3414, 0.7353, 0.8131], ["O", 0.427, 0.5396, 0.7086], ["Sc", 0.6908, 0.6905, 0.7435], ["O", 0.3865, 0.253, 0.5778], ["Sc", 0.9989, 0.3312, 0.7011], ["Sc", 0.1156, 0.8192, 0.7955], ["O", 0.6337, 0.3118, 0.7455], ["O", 0.3166, 0.0448, 0.647], ["O", 0.437, 0.7044, 0.8518], ["O", 0.3184, 0.8591, 0.8991], ["Sc", 0.5524, 0.5812, 0.8341], ["O", 0.1664, 0.9074, 0.7458], ["O", 0.3235, 0.0847, 0.7308], ["O", 0.9509, 0.8595, 0.81], ["O", 0.6263, 0.022, 0.4914], ["Al", 0.8122, 0.5447, 0.7983], ["Al", 0.1778, 0.3657, 0.7572], ["O", 0.8422, 0.5001, 0.9075], ["Al", 0.9392, 0.4252, 0.9328], ["O", 0.424, 0.0072, 0.5427], ["Al", 0.6369, 0.6846, 0.928], ["Al", 0.9485, 0.3452, 0.8051], ["O", 0.0593, 0.0338, 0.5073], ["O", 0.7578, 0.086, 0.7549], ["O", 0.5913, 0.7022, 0.6912]]}, "structure_after_r2scan": {"lattice_angstrom": [[12.012, 0.0, 0.0], [0.0, 12.012, 0.0], [0.0, 0.0, 33.039]], "sites_fractional": [["In", 0.9843, 0.9772, 0.4537], ["In", 0.2813, 0.2669, 0.4611], ["In", 0.0181, 0.4852, 0.4524], ["In", 0.2138, 0.73, 0.4631], ["In", 0.5052, 0.9731, 0.4464], ["In", 0.7803, 0.2818, 0.467], ["In", 0.4917, 0.4956, 0.4512], ["In", 0.7454, 0.7687, 0.4468], ["P", 0.1414, 0.3631, 0.41], ["As", 0.3796, 0.1233, 0.4121], ["P", 0.1226, 0.8672, 0.4115], ["As", 0.3635, 0.633, 0.4131], ["P", 0.637, 0.3772, 0.4127], ["As", 0.8743, 0.1339, 0.4139], ["P", 0.6301, 0.8735, 0.3981], ["As", 0.8775, 0.6197, 0.4126], ["In", 0.0061, 0.2482, 0.365], ["In", 0.2455, 1.0, 0.3657], ["In", 0.0018, 0.7464, 0.3642], ["In", 0.2485, 0.5011, 0.3644], ["In", 0.5101, 0.2524, 0.3661], ["In", 0.7569, 0.0128, 0.3623], ["In", 0.4959, 0.7424, 0.3625], ["In", 0.7463, 0.501, 0.3642], ["P", 0.125, 0.125, 0.3181], ["As", 0.375, 0.375, 0.3181], ["P", 0.125, 0.625, 0.3181], ["As", 0.375, 0.875, 0.3181], ["P", 0.625, 0.125, 0.3181], ["As", 0.875, 0.375, 0.3181], ["P", 0.625, 0.625, 0.3181], ["As", 0.875, 0.875, 0.3181], ["In", 0.004, 0.0, 0.2727], ["In", 0.246, 0.25, 0.2727], ["In", 0.004, 0.5, 0.2727], ["In", 0.246, 0.75, 0.2727], ["In", 0.504, 0.0, 0.2727], ["In", 0.746, 0.25, 0.2727], ["In", 0.504, 0.5, 0.2727], ["In", 0.746, 0.75, 0.2727], ["P", 0.125, 0.375, 0.2272], ["As", 0.375, 0.125, 0.2272], ["P", 0.125, 0.875, 0.2272], ["As", 0.375, 0.625, 0.2272], ["P", 0.625, 0.375, 0.2272], ["As", 0.875, 0.125, 0.2272], ["P", 0.625, 0.875, 0.2272], ["As", 0.875, 0.625, 0.2272], ["In", 0.004, 0.25, 0.1818], ["In", 0.246, 0.0, 0.1818], ["In", 0.004, 0.75, 0.1818], ["In", 0.246, 0.5, 0.1818], ["In", 0.504, 0.25, 0.1818], ["In", 0.746, 0.0, 0.1818], ["In", 0.504, 0.75, 0.1818], ["In", 0.746, 0.5, 0.1818], ["P", 0.125, 0.125, 0.1363], ["As", 0.375, 0.375, 0.1363], ["P", 0.125, 0.625, 0.1363], ["As", 0.375, 0.875, 0.1363], ["P", 0.625, 0.125, 0.1363], ["As", 0.875, 0.375, 0.1363], ["P", 0.625, 0.625, 0.1363], ["As", 0.875, 0.875, 0.1363], ["In", 0.0024, 0.0012, 0.09], ["In", 0.243, 0.252, 0.092], ["In", 0.0032, 0.5015, 0.0897], ["In", 0.2455, 0.7467, 0.0893], ["In", 0.5063, 0.0014, 0.0907], ["In", 0.7355, 0.2555, 0.0885], ["In", 0.5049, 0.4991, 0.0882], ["In", 0.7399, 0.7589, 0.0902], ["P", 0.1214, 0.3687, 0.0459], ["As", 0.3827, 0.1383, 0.049], ["P", 0.1226, 0.8753, 0.044], ["As", 0.3689, 0.6159, 0.0424], ["P", 0.6151, 0.3737, 0.0361], ["As", 0.8635, 0.1229, 0.0439], ["P", 0.6222, 0.8821, 0.0429], ["As", 0.8667, 0.6288, 0.0492], ["In", 0.965, 0.277, 0.0049], ["In", 0.2686, 0.9935, 0.0095], ["In", 0.9963, 0.743, 0.0029], ["In", 0.2419, 0.4836, 0.9967], ["In", 0.4603, 0.2691, 0.9912], ["In", 0.7489, 0.9977, 0.9938], ["In", 0.4903, 0.7556, 0.0015], ["In", 0.7442, 0.5146, 0.9978], ["Al", 0.3861, 0.8619, 0.5227], ["O", 0.3154, 0.3412, 0.967], ["O", 0.7818, 0.2677, 0.8081], ["O", 0.3931, 0.4308, 0.6442], ["Al", 0.9466, 0.9424, 0.8538], ["O", 0.2967, 0.3243, 0.7623], ["O", 0.2223, 0.1931, 0.5138], ["O", 0.8349, 0.7831, 0.628], ["O", 0.5328, 0.6287, 0.7791], ["O", 0.3988, 0.8998, 0.9853], ["O", 0.9853, 0.5112, 0.6927], ["O", 0.1588, 0.5076, 0.7465], ["Sc", 0.4031, 0.1987, 0.7474], ["O", 0.922, 0.887, 0.6986], ["O", 0.4339, 0.8416, 0.4741], ["O", 0.6663, 0.611, 0.5907], ["O", 0.0211, 0.4612, 0.5631], ["Sc", 0.7615, 0.0134, 0.5185], ["Al", 0.9441, 0.3526, 0.5427], ["O", 0.6965, 0.47, 0.8373], ["O", 0.3621, 0.2365, 0.6844], ["Al", 0.8926, 0.9107, 0.606], ["Al", 0.0931, 0.5999, 0.7104], ["Al", 0.1783, 0.9873, 0.6182], ["O", 0.9924, 0.3342, 0.6405], ["O", 0.4833, 0.185, 0.9339], ["O", 0.8311, 0.9035, 0.5578], ["Sc", 0.7122, 0.4184, 0.6083], ["Al", 0.7778, 0.8202, 0.8045], ["O", 0.1939, 0.0464, 0.5669], ["Al", 0.6487, 0.1726, 0.7238], ["O", 0.4587, 0.9764, 0.7921], ["Sc", 0.2122, 0.1502, 0.6854], ["Al", 0.5531, 0.8288, 0.6781], ["Al", 0.3993, 0.8051, 0.6063], ["O", 0.1627, 0.4114, 0.8157], ["Al", 0.2327, 0.9371, 0.8632], ["O", 0.86, 0.8705, 0.982], ["O", 0.4592, 0.775, 0.5577], ["Sc", 0.6158, 0.3083, 0.829], ["O", 0.4942, 0.4229, 0.8358], ["O", 0.9188, 0.268, 0.9406], ["Sc", 0.3167, 0.9175, 0.7563], ["O", 0.6311, 0.1385, 0.856], ["Al", 0.1849, 0.5462, 0.7971], ["Sc", 0.3933, 0.9655, 0.9291], ["Al", 0.735, 0.2388, 0.5532], ["Sc", 0.9618, 0.1802, 0.6251], ["O", 0.0432, 0.4657, 0.9155], ["O", 0.0102, 0.7854, 0.5177], ["O", 0.6429, 0.4659, 0.6708], ["O", 0.6864, 0.8944, 0.6834], ["O", 0.3363, 0.7396, 0.7624], ["Al", 0.6738, 0.4034, 0.7193], ["O", 0.9081, 0.0822, 0.8459], ["O", 0.5647, 0.3641, 0.5878], ["O", 0.9034, 0.4339, 0.9911], ["O", 0.45, 0.1989, 0.5332], ["Sc", 0.5828, 0.9578, 0.7531], ["O", 0.4577, 0.2186, 0.8097], ["Al", 0.3571, 0.7187, 0.9045], ["O", 0.4895, 0.8873, 0.6354], ["Sc", 0.3495, 0.3622, 0.8207], ["O", 0.9422, 0.1587, 0.6901], ["O", 0.8715, 0.9176, 0.8976], ["Al", 0.8058, 0.8087, 0.6804], ["Sc", 0.6856, 0.9436, 0.8915], ["O", 0.317, 0.058, 0.8721], ["O", 0.9297, 0.3688, 0.488], ["O", 0.2756, 0.0706, 0.9534], ["O", 0.1494, 0.3067, 0.7063], ["O", 0.6472, 0.3207, 0.8946], ["O", 0.1793, 0.5332, 0.6648], ["O", 0.7161, 0.7399, 0.5081], ["O", 0.8045, 0.3755, 0.5573], ["O", 0.0109, 0.3013, 0.7665], ["O", 0.2908, 0.3253, 0.8746], ["O", 0.1003, 0.6387, 0.5962], ["O", 0.1197, 0.6086, 0.9867], ["Sc", 0.7672, 0.1026, 0.8157], ["Sc", 0.1024, 0.6194, 0.9284], ["O", 0.9685, 0.7215, 0.9379], ["O", 0.7596, 0.2413, 0.6082], ["Al", 0.0479, 0.8208, 0.7155], ["O", 0.8765, 0.6671, 0.5555], ["O", 0.2453, 0.8176, 0.5167], ["O", 0.5988, 0.5774, 0.8949], ["O", 0.2538, 0.8469, 0.6045], ["O", 0.1668, 0.673, 0.822], ["Sc", 0.9717, 0.1804, 0.8928], ["O", 0.2637, 0.8692, 0.8165], ["O", 0.7123, 0.1451, 0.6785], ["Sc", 0.4866, 0.5606, 0.6612], ["O", 0.3962, 0.3781, 0.4817], ["O", 0.0063, 0.2232, 0.5609], ["Al", 0.6173, 0.1816, 0.9104], ["Al", 0.6888, 0.4614, 0.8912], ["O", 0.6942, 0.8368, 0.7612], ["Al", 0.6869, 0.1217, 0.6252], ["O", 0.9117, 0.4798, 0.8037], ["Sc", 0.1135, 0.8896, 0.5448], ["O", 0.0896, 0.9281, 0.856], ["Sc", 0.8262, 0.5311, 0.6893], ["O", 0.5247, 0.0984, 0.7217], ["O", 0.7537, 0.677, 0.807], ["Al", 0.1016, 0.1349, 0.5367], ["Sc", 0.2116, 0.6865, 0.6349], ["O", 0.8214, 0.1636, 0.5167], ["O", 0.3338, 0.5497, 0.7993], ["O", 0.1027, 0.1045, 0.6398], ["O", 0.9776, 0.3029, 0.8547], ["Sc", 0.5911, 0.6653, 0.5404], ["O", 0.2608, 0.6179, 0.9174], ["O", 0.5225, 0.9672, 0.8897], ["O", 0.7965, 0.6847, 0.7051], ["Al", 0.3207, 0.1361, 0.5529], ["Sc", 0.8351, 0.0432, 0.6955], ["O", 0.6993, 0.0741, 0.9354], ["O", 0.8424, 0.8935, 0.4785], ["O", 0.1163, 0.5953, 0.4863], ["Sc", 0.4408, 0.2769, 0.6259], ["Sc", 0.4425, 0.0346, 0.6687], ["O", 0.4642, 0.8972, 0.7141], ["O", 0.1253, 0.2161, 0.9059], ["O", 0.8515, 0.5361, 0.6277], ["O", 0.5375, 0.1305, 0.6323], ["O", 0.8328, 0.0319, 0.6292], ["Al", 0.8559, 0.8132, 0.9334], ["Sc", 0.0375, 0.6191, 0.5426], ["Al", 0.5334, 0.0806, 0.5371], ["O", 0.4767, 0.7415, 0.935], ["O", 0.6496, 0.2876, 0.5107], ["Al", 0.805, 0.6548, 0.6007], ["O", 0.0394, 0.9172, 0.6013], ["O", 0.0374, 0.7038, 0.7495], ["O", 0.1149, 0.7332, 0.6809], ["O", 0.7183, 0.515, 0.7511], ["O", 0.6599, 0.0955, 0.5665], ["O", 0.7115, 0.7886, 0.9192], ["O", 0.3846, 0.6767, 0.6321], ["Sc", 0.2901, 0.2113, 0.9198], ["Sc", 0.126, 0.3644, 0.8747], ["Al", 0.4036, 0.6105, 0.7561], ["O", 0.8104, 0.3647, 0.7063], ["Sc", 0.4651, 0.0663, 0.8417], ["O", 0.544, 0.5322, 0.5107], ["Sc", 0.0318, 0.49, 0.6267], ["O", 0.6313, 0.6383, 0.9799], ["Sc", 0.2885, 0.4152, 0.6904], ["Al", 0.8603, 0.7902, 0.5244], ["O", 0.7202, 0.9347, 0.8321], ["Sc", 0.5124, 0.3587, 0.529], ["Al", 0.3094, 0.7248, 0.8159], ["O", 0.3991, 0.5301, 0.7131], ["Sc", 0.6622, 0.6785, 0.745], ["O", 0.32, 0.2155, 0.5971], ["Sc", 0.9707, 0.3177, 0.7034], ["Sc", 0.0862, 0.8098, 0.7974], ["O", 0.5973, 0.2991, 0.7421], ["O", 0.2846, 0.0152, 0.6556], ["O", 0.4079, 0.6977, 0.8543], ["O", 0.2896, 0.8513, 0.9019], ["Sc", 0.5287, 0.58, 0.837], ["O", 0.1373, 0.8974, 0.7477], ["O", 0.2918, 0.0793, 0.7367], ["O", 0.9212, 0.8533, 0.8115], ["O", 0.6054, 0.023, 0.4953], ["Al", 0.7832, 0.5356, 0.801], ["Al", 0.1488, 0.3537, 0.7601], ["O", 0.7933, 0.4869, 0.9259], ["Al", 0.9169, 0.4175, 0.9379], ["O", 0.4068, 0.0, 0.5434], ["Al", 0.6117, 0.6835, 0.9302], ["Al", 0.9182, 0.3366, 0.8068], ["O", 0.049, 0.0204, 0.5094], ["O", 0.7263, 0.0775, 0.755], ["O", 0.5641, 0.6912, 0.6929]]}, "definitions": "The barrier for holes is the channel's valence edge less the insulator's, and that for electrons is the insulator's conduction edge less the channel's. By our own rule, the glass's valence edge passes over one filled level for every 20 anions, which in oxides usually puts it 0.2 to 0.7 eV under the highest, and with nitrogen can put it further. Its conduction edge passes over up to as many empty levels that are spread over fewer than ten atoms.", "run_times": ["r²SCAN and HSE06 on the channel's crystal in our DFT code (8 atoms): 118 s on 16 vCPUs (AMD EPYC).", "melt, quench and vibrations of the glass with PET-MAD, 6 runs (115 atoms): 2,733 to 3,621 s each on 4 vCPUs (AMD EPYC).", "r²SCAN relaxation of the glass in our DFT code, 6 runs (115 atoms): 91 to 997 s each on 16 vCPUs (AMD EPYC, Intel Xeon).", "levels of the glass in our DFT code, once with HSE06 and twice with dielectric-dependent PBE0, 6 runs (115 atoms): 231 to 349 s each on 16 vCPUs (AMD EPYC, Intel Xeon).", "melt and quench of the insulator on the channel with PET-MAD, 10 runs (265 atoms): 601 to 2,097 s each on 16 vCPUs (AMD EPYC, Intel Xeon).", "r²SCAN relaxation of the stack in our DFT code, 10 runs (265 atoms): 243 to 558 s each on 16 vCPUs (AMD EPYC, Intel Xeon)."]}